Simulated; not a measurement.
{"formula": "CH7N5O3", "space_group": "P-1", "property": "spin–orbit splittings at the band edges", "method": {"name": "r²SCAN with spin–orbit coupling", "program": "dft", "known_error": "In our tests on 11 semiconductors with no atom heavier than tellurium, r²SCAN's split-off energies were typically 5% under the measured ones (in Carrier and Wei, arXiv:cond-mat/0403409), while its gaps are usually too narrow, and its spin splittings have had only one test against measurement (Sakano et al., arXiv:1205.3005)."}, "notes": ["The bands, and so the gap, were made self-consistent with spin–orbit coupling, with no atom moved.", "The crystal has an inversion, which with time reversal keeps every level twofold, so no band's spins are split.", "Coordinates of k are in the reciprocal axes of the conventional cell.", "The remaining notes are on the crystal's structure and ground state.", "In a crystal of molecules, the gap in r²SCAN+rVV10 was typically 35 to 45% narrower than by G₀W₀ in our tests."], "values": {"r²SCAN_gap_without_the_coupling_eV": 3.97, "r²SCAN_gap_with_the_coupling_eV": 3.97, "valence_top_at": "Γ", "conduction_bottom_at": "zone-boundary point k = (0.5, −0.5, 0)", "valence_spin_splitting_meV": 0, "valence_spin_splitting_coefficient_α_eV_Å": 0, "conduction_spin_splitting_meV": 0, "conduction_spin_splitting_coefficient_α_eV_Å": 0}, "structure": {"cell": {"a": 5.97, "b": 6.949, "c": 7.475, "alpha": 101.88, "beta": 111.02, "gamma": 102.3}, "sites": [["C", "2i", 0.0943, 0.3146, 0.063], ["H", "2i", 0.0462, 0.6694, 0.7233], ["H", "2i", 0.1188, 0.9117, 0.2099], ["H", "2i", 0.1264, 0.2844, 0.6625], ["H", "2i", 0.2448, 0.8462, 0.957], ["H", "2i", 0.2855, 0.1379, 0.7656], ["H", "2i", 0.3307, 0.5544, 0.3106], ["H", "2i", 0.4397, 0.5059, 0.1235], ["O", "2i", 0.2419, 0.6835, 0.5229], ["O", "2i", 0.3803, 0.1593, 0.4388], ["O", "2i", 0.4915, 0.9431, 0.7906], ["N", "2i", 0.0459, 0.2065, 0.876], ["N", "2i", 0.083, 0.7286, 0.8697], ["N", "2i", 0.2195, 0.2592, 0.7948], ["N", "2i", 0.3131, 0.4605, 0.1795], ["N", "2i", 0.4517, 0.8228, 0.6246]], "relaxed_in": "r²SCAN+rVV10", "starting_structure": "a measured one from the Crystallography Open Database"}, "ground_state": {"method": "r²SCAN+rVV10", "program": "dft", "energy_above_hull_meV_per_atom": 334, "magnetic_order": "none"}, "notes_on_the_results": {"notes": ["Without the coupling, neither edge is a threefold level that lies clear of the other bands, so no split-off energy is given.", "The remaining notes are on the crystal's structure and ground state.", "Its volume ends 7% smaller than in the measured structure from which it began. The calculation leaves out thermal and zero-point expansion."]}, "run_times": {"this_property": ["r²SCAN single point, 2 runs (32 atoms): 5 s (36 k-points) and 10 s (160 k-points) on 16 vCPUs (AMD EPYC).", "r²SCAN single point with band energies, 2 runs (32 atoms, 36 k-points): 6 s (bands at 30 k-points) and 9 s (bands at 155 k-points) on 16 vCPUs (AMD EPYC).", "r²SCAN+SOC single point with band energies (32 atoms, 36 k-points, with a search for the band edges over many further k-points): 10 s on 16 vCPUs (AMD EPYC).", "Together these used 11 vCPU-minutes."]}}